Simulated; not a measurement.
{"formula": "Ca2CuAu3Ge4", "space_group": "P-4m2", "property": "optical response and colour of a metal", "method": {"name": "r²SCAN", "program": "dft", "known_error": "In our tests on 21 metals, its reflectance near 633 nm missed the measured one by 4 percentage points in the median, but by 19 to 28 in copper, TiN and AuAl₂, and in an earlier test by 38 in VN."}, "notes": ["The spectrum is that of independent particles, without local fields or spin–orbit coupling. The free electrons' damping isn't calculated, but taken as 0.1 eV. The transitions between bands are smeared by 0.1 eV, and their lifetimes, which would smooth peaks and dips, are left out.", "A reflectance is a flat surface's at normal incidence, and the colour is that of its mirror reflection in daylight. They and ε are means over polarisations. The film is free-standing and has that mean ε, and the sunlight is AM1.5G. The sphere is far smaller than the wavelength, and a value for a range is a mean over photon energy. The dip is the lowest clear local minimum from 390 to 750 nm, and its place is only rough.", "r²SCAN puts the filled d bands of Au too high, so any transitions from them begin too low, in a true metal by some tenths of an eV.", "The lowest plasmon is taken as the first energy at which ε₁ rises through zero with an ε₂ under 2, or under 5 if that zero is sharp. The strongest peak of energy loss can lie far higher. Over 8 eV ε₁ often grazes zero, so the plasmon can be many eV wide, and another zero could have counted. Its energy hasn't been tested against measurement."], "values": {"unscreened_plasma_energy_of_free_electrons_eV": 5.33, "least_unscreened_plasma_energy_over_polarisations_eV": 5.13, "polarisation_of_plasmon_and_onset": "none, as they are those of the mean ε", "lowest_plasmon_eV": 13.62, "interband_onset_eV": null, "reflectance_percent": {"450 nm": 40, "550 nm": 43, "633 nm": 57, "650 nm": 59}, "permittivity_at_633_nm": {"ε1": -6.0, "ε2": 9.4}, "dip_in_reflectance": {"wavelength_nm": 510, "reflectance_percent": 36}, "interband_ε2": {"0.5 eV": 83, "0.75 eV": 34, "1 eV": 31, "1.25 eV": 20, "1.5 eV": 11, "2 eV": 8.7, "3 eV": 12, "5 eV": 6.4}, "plasmonic_quality_−ε1/ε2_at_633_nm": 0.63, "colour_CIELAB": {"L*": 73, "a*": 12, "b*": 6, "C*": 13}, "sunlight_absorbed_by_an_opaque_piece_percent": 37, "daylight_through_a_10_nm_film_percent": 47, "width_of_hyperbolic_range_eV": 0.0, "absorption_of_a_small_sphere_in_water_um2_per_um3": {"400 to 700 nm": 23, "700 to 1350 nm": 5.7}, "mean_interband_ε2_from_800_to_2500_nm": 31}, "structure": {"cell": {"a": 4.253, "c": 10.93}, "sites": [["Ca", "2g", 0, 0.5, 0.2356], ["Cu", "1a", 0, 0, 0], ["Au", "1b", 0.5, 0.5, 0], ["Au", "2g", 0, 0.5, 0.6441], ["Ge", "1c", 0.5, 0.5, 0.5], ["Ge", "1d", 0, 0, 0.5], ["Ge", "2g", 0, 0.5, 0.8721]], "relaxed_in": "r²SCAN", "starting_structure": "a calculated one from the Alexandria database"}, "ground_state": {"method": "r²SCAN", "program": "dft", "energy_above_hull_meV_per_atom": 58, "magnetic_order": "none"}, "notes_on_the_results": {"notes": ["The free electrons' plasma energy is 5.33 eV (5.4 across c and 5.1 along c). The mean ε₁ first rises through zero at 2.33 eV, but with an ε₂ of 7.3 that is too damped to count as a plasmon. The lowest zero that is sharp, or has little loss, is the plasmon at 13.62 eV.", "Up to 8 eV, the mean ε₂ of the transitions between bands has a local peak of 12 at 3.1 eV. It is already over 1 at 0.3 eV, the lowest energy that is looked at, so no onset is given. A clear window, in which it stays under 1 just above the plasmon, is looked for only where the plasmon lies under 5 eV.", "At 633 nm, by axis, ε is −7.2 + 10i across c and −3.5 + 7.6i along c. Depending on the polarisation, it reflects 61% across c and 50% along c, a contrast of 11 points.", "Between 0.5 and 5 eV, a small sphere of it in water absorbs with its most prominent peak at 2.24 eV, where its cross-section for each volume is 30 μm² per μm³ and ε is −3.1 + 7.2i for the polarisation that absorbs most. By 5 eV that cross-section has risen further, to 76. The sphere's plasmon needs ε₁ near −3.5 and a small ε₂.", "From 2.20 eV to 2.42 eV, ε₁ is negative for one polarisation and positive for another, and that is the widest of several such stretches. But to count as hyperbolic it has to be larger in size than ε₂ in both, and no such range is 0.05 eV wide. Within that stretch it comes nearest at 2.30 eV, where ε is −2.0 + 7.1i across c and 2.1 + 7.3i along c."]}, "run_times": {"this_property": ["r²SCAN single point with independent-particle optics (10 atoms, 294 k-points, 147-point k-mesh for the optics, 146 bands, k·p interpolation between the k-points): 88 s on 4 vCPUs (AMD EPYC)."]}}